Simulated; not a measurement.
{"fragment": "SiCl2SiCl3", "formula": "Si2Cl5", "covered_by": "Co*, 3 in the cell, or 2.7 a nm²", "face": "CoSi₂(111)", "about": "Part of a network of reactions for the thermal atomic layer deposition of CoSi2 on itself. The slab was cut from the crystal at rev-vdW-DF2's lattice (a = 5.349 Å), and is 10.7 Å thick, with its lowest 50% of atoms held and Si outermost. In rev-vdW-DF2 it had the lowest surface energy of 18 endings of 9 low-index faces that aren't polar, each in its smallest cell, at chemical potentials midway between those of the film's equilibria with its two neighbouring solids. In rev-vdW-DF2's tests of this slab with Cl, CO and an adatom, a finer k-mesh than the energies' moved an energy of adsorption by up to 0.02 eV (1.6%), a wider cell (where the site was the same) by 0.01 eV (1.2%), and more held layers by 0.09 eV (7.5%), where the percentages are of those energies' mean size.", "method": "Plane-wave PAW DFT in our DFT code. rev-vdW-DF2 made the structures and vibrations, from starts that learned potentials proposed, and r²SCAN+rVV10, optB88-vdW and RPBE are single points on those structures. optB88-vdW is close kin to rev-vdW-DF2, so their agreement shows little. RPBE has no dispersion, so it binds large fragments too weakly, to the slab and to each other. A star marks what is adsorbed. Energies are electronic, with no zero-point energy unless they say so. PET-MAD ran with D3 dispersion. The slab is Co36Si72, with its lowest 54 atoms held, in a cell of 1.12 nm² by 30 Å, with a dipole correction. Its k-mesh is 2×2 shifted for structures and 3×3 shifted for energies, which are extrapolated from a Gaussian smearing of 0.2 eV. Each energy had a search for lower electronic states. rev-vdW-DF2's also tested for a magnet, and the other methods have spin only where it found one. But r²SCAN+rVV10, which favours magnets, was tried with spin on this layer in any case. In a bond or a structure the slab's atoms are marked (s) and the layer's (l), and z is from the slab's highest atom under the layer alone. Atoms count as bonded within 1.22 times the sum of their covalent radii plus 0.1 Å, and hollows of different stacking aren't told apart. Wavenumbers are with the slab held still, so by the reduced mass the stretch of a bond to one of its atoms is too low, by up to about half where that atom is much the lighter. The layer is held still too, so the stretch of a heavy atom's bond to one of its light atoms can be several times too low. The layer serves as the surface. Its atoms stay near their places in the lowest arrangement found in which all touch the slab, and none of the slab's moves by over about 1.8 Å. Each energy is taken against that layer alone. Whatever the equation names is added to the whole layer. Whether such a layer would form, or last at a process's temperature, isn't tested here.", "the_layer_alone_in_rev-vdW-DF2": {"copies_by_their_bonds": {"Co to 3 Co and 4 Si": 3}}, "known_errors": ["Against 9 binding energies of H, O and small molecules on Ru, Rh and Ir, derived from measurements, the mean absolute error was 0.33 eV (29% of the mean size) in rev-vdW-DF2, 0.49 (43%) in r²SCAN+rVV10, 0.33 (29%) in optB88-vdW and 0.29 (25%) in RPBE. In rev-vdW-DF2, all of them were too strong. RPBE's error is mostly that of NH₃ and two alkanes, which it binds too weakly or not at all. In rev-vdW-DF2, 7 differences between them of over 0.2 eV (0.61 on average) were 25% off, and 100% had the right sign. So rev-vdW-DF2 missed our pass mark (0.2 eV and 25%, with differences under 50% off and 85% right in sign). Trends between faces are barely tested. No measured case had a halogen, a precursor or a large ligand, or was on Mo or a compound.", "That check is of clean faces. Among spectators only two values were checked, water's binding among O on Ru and CO's barrier to burning among O on Rh (with 0.44 of a layer, against the measured 0.5), and the mean absolute error was 0.18 eV (20% of the mean size) in rev-vdW-DF2, 0.33 (37%) in r²SCAN+rVV10, 0.18 (21%) in optB88-vdW and 0.27 (30%) in RPBE. These are too few for a pass.", "A lower arrangement may exist. A fragment that is no step's reactant has seldom had such a start.", "Of 161 random states and tops on covered faces, a search twice as long from another seed found one lower by over 0.1 eV for 29 (18%), by 1.12 eV at most, and only a higher one for 25. It found one for 1 of the 2 that had none.", "In 14 random cases with no spin in the narrower cells, VASP's r²SCAN+rVV10 gave the saddles' heights over their two ends within 0.008 eV of this program's on average (1.0% of their mean size), and 0.04 eV at worst."], "search": "The learned potential PET-MAD relaxed 112 starts, and then 96 changes to the lowest. Another learned potential relaxed the lowest again, with more starts. DFT relaxed 2 of the proposed structures.", "reaction": "5 HCl(g) + 2 SiH4(g) → SiCl2SiCl3* + 6.5 H2(g)", "its_energy_eV": {"covered": {"rev-vdW-DF2": -6.49, "r²SCAN+rVV10": -6.52, "optB88-vdW": -6.55, "RPBE": -4.26, "range": "2.29 eV, 38% of their mean size (0.06 eV without RPBE)", "signs": "agree"}, "clean": {"rev-vdW-DF2": -5.22, "r²SCAN+rVV10": -5.41, "optB88-vdW": -5.38, "RPBE": -3.37}}, "in_rev-vdW-DF2": {"bonded": "Si to 1 Co and 1 Si (×2); Cl to 1 Co (×2)", "bonded_on_the_clean_face": "Si to 1 Co and 1 Si", "bonds_to_the_slab_Å": {"Si2–Co(l)": [2.19], "Si2–Si(s)": [2.39], "Si4–Co(l)": [2.2], "Si4–Si(s)": [2.77], "Cl6–Co(l)": [2.28], "Cl7–Co(l)": [2.33]}, "own_bonds_Å": {"Cl1–Si2": 2.07, "Si2–Cl3": 2.07, "Si2–Si4": 2.88, "Si4–Cl5": 2.08, "Si4–Cl6": 2.2, "Si4–Cl7": 2.23}, "bader_charge_e": -0.14, "bader_charges_e": {"Cl1": -0.72, "Si2": 1.52, "Cl3": -0.72, "Si4": 1.78, "Cl5": -0.71, "Cl6": -0.64, "Cl7": -0.64}, "work_function_eV": {"the_layer_alone": 4.92, "with_it": 5.34}, "wavenumbers_cm-1": "31 59 62 77 79 106 115 122 137 156 168 185 215 216 251 253 336 382 503 519 536", "moment_of_the_cell_μB": {"the_layer_alone": 2.09, "with_it": 0}, "structure_Å": "Cl1 0.00 0.00 2.84; Si2 1.61 0.68 1.73; Cl3 2.07 2.50 2.59; Si4 3.10 -1.73 2.26; Cl5 3.22 -1.00 4.21; Cl6 4.74 -3.19 2.40; Cl7 1.46 -3.24 2.46; Si(s) 0.98 0.56 -0.58; Co(l) 2.92 -0.51 0.43; Si(s) 2.92 -2.72 -0.32; Co(l) 4.86 -3.86 0.23; Co(l) 0.98 -3.84 0.27"}, "doubts": ["Some of these results are doubtful; see the notes after them."], "notes_on_the_results": {"doubts": ["SiCl2SiCl3* has a moment in r²SCAN+rVV10 that differs from rev-vdW-DF2's by over 2 μB, so that energy may include the slab's own magnetism.", "The layer alone has a moment in r²SCAN+rVV10 that differs from rev-vdW-DF2's by over 2 μB, so that energy may include the slab's own magnetism."]}, "run_times": ["a search for a fragment's layers with the learned potential PET-MAD (134 atoms): 1,951 s on 16 vCPUs (AMD EPYC).", "anneals by molecular dynamics, and relaxations with a learned potential, and not DFT (111 atoms): 130 s on one shared H100.", "relaxations with a learned potential, and not DFT, 2 runs (111 to 118 atoms): 1 to 19 s each on one shared H100.", "rev-vdW-DF2 relaxation of a slab in our DFT code, 6 runs (111 to 118 atoms): 163 to 445 s each on 16 vCPUs (AMD EPYC, Intel Xeon).", "rev-vdW-DF2 single point on a slab in our DFT code, with a search for lower electronic states, 2 runs (111 atoms): 543 to 861 s each on 32 vCPUs (AMD EPYC, Intel Xeon).", "a search for a fragment's poses with the learned potential PET-MAD (118 atoms): 700 s on 16 vCPUs (AMD EPYC).", "r²SCAN+rVV10 single point on a slab in our DFT code, with a search for lower electronic states, 2 runs (111 to 118 atoms): 381 to 596 s each on 32 vCPUs (Intel Xeon).", "optB88-vdW single point on a slab in our DFT code, with a search for lower electronic states (111 atoms): 304 s on 32 vCPUs (Intel Xeon).", "RPBE single point on a slab in our DFT code, with a search for lower electronic states (111 atoms): 475 s on 32 vCPUs (Intel Xeon).", "rev-vdW-DF2 single point on a slab in our DFT code, with a search for lower electronic states, 2 runs (111 to 118 atoms): 567 to 945 s each on 16 vCPUs (AMD EPYC, Intel Xeon).", "rev-vdW-DF2 force constants of an adsorbate by finite differences in our DFT code, 2 runs (118 atoms): 407 to 423 s each on 16 vCPUs (AMD EPYC, Intel Xeon).", "r²SCAN+rVV10 single point on a slab in our DFT code, with a search for lower electronic states (118 atoms): 276 s on 16 vCPUs (AMD EPYC).", "optB88-vdW single point on a slab in our DFT code, with a search for lower electronic states (118 atoms): 56 s on 16 vCPUs (AMD EPYC).", "RPBE single point on a slab in our DFT code, with a search for lower electronic states (118 atoms): 76 s on 16 vCPUs (Intel Xeon)."]}